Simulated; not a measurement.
{"formula": "CrAl3", "space_group": "C2/m", "property": "altermagnetism and spin splitting", "method": {"name": "r²SCAN", "program": "dft", "known_error": "Its classing of a given order agreed with a second analysis for all 137 antiferromagnets in our tests, so it is as sure as the calculated order and structure."}, "notes": ["These values belong to the calculated collinear order, which may well not be the real one, and another order would have others.", "In the calculated order, spins are parallel out to 3.80 Å, and opposed in all of the Cr1–Cr2 pairs at 4.80 Å and in none of the Cr1–Cr1 pairs at 4.81 Å. An element's sites are numbered as they come in the structure. The real crystal's pattern can be another.", "The remaining notes are on the crystal's structure and ground state.", "r²SCAN puts the magnetic metals Cr, Fe and Co too low in energy beside many of their compounds, so one that has been made can seem unstable, most of all where that element is among its competing phases.", "r²SCAN can give a metal moments that are too large, or that the real one lacks, and can choose the wrong order."], "caution": "The crystal's structure or ground state is in some doubt; see the notes after the results.", "values": {"is_altermagnet": false, "largest_spin_moment_within_a_sphere_μB": 2.76}, "structure": {"cell": {"a": 16.126, "b": 3.777, "c": 8.026, "beta": 104.37}, "sites": [["Cr", "4i", 0.0676, 0, 0.1641], ["Cr", "4i", 0.3108, 0, 0.2791], ["Al", "4i", 0.0638, 0, 0.665], ["Al", "4i", 0.1876, 0, 0.9679], ["Al", "4i", 0.1885, 0, 0.472], ["Al", "4i", 0.3118, 0, 0.7826], ["Al", "4i", 0.4353, 0, 0.5935], ["Al", "4i", 0.4394, 0, 0.0892]], "relaxed_in": "r²SCAN", "starting_structure": "a guess, made by putting other elements into another crystal's structure, and relaxing or resizing it with learned potentials"}, "ground_state": {"method": "r²SCAN", "program": "dft", "energy_above_hull_meV_per_atom": 56, "magnetic_order": "antiferromagnetic"}, "notes_on_the_results": {"notes": ["It isn't an altermagnet, since a translation takes one spin's atoms to the other's, which makes the two spins' bands the same at every k-point. None of the orders that were searched is one.", "The remaining notes are on the crystal's structure and ground state.", "The crystal lies 56 meV per atom above another structure of this formula, one from the Materials Project in space group I4/mmm."]}}